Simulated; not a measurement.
{"formula": "GdV(PO4)2", "space_group": "C2", "property": "lattice thermal conductivity", "of": {"temperature_K": 300}, "method": {"name": "the phonons' Boltzmann equation with three-phonon, four-phonon and isotope scattering but none by spins, and wave-like tunnelling between branches, on forces from r²SCAN+U", "program": "The DFT code, phono3py 4.13 and FourPhonon 1.3, with our own scripts for the force constants", "known_error": "In our test of r²SCAN near 300 K on 44 crystals that are bonded in three dimensions, it lay typically 13% above single crystals' measured values and 50% above polycrystals', and one in ten was off by a factor of 2. None of those was a metal or a magnet, or held hydrogen."}, "notes": ["The crystal is taken as perfectly ordered, and any mixing of its elements on one kind of site, as in a solid solution, would usually lower the conductivity, and greatly if their masses differ widely.", "The conductivity is a mean over directions, for the perfect lattice as it is at 0 K, whether or not that survives to this temperature.", "The force constants were fitted to the forces in 70 randomly displaced supercells, with Born charges found by perturbation theory with PBEsol+U, on the crystal as relaxed in that, with a U of 2.4 eV on V.", "The strongest bonds set the cubic forces' share, which says little of a loosely held atom.", "The carriers' medians are weighted by the heat that each mode carries, and that of the free path needn't be the product of the other two. These medians follow whichever modes still carry the heat, so more scattering can raise them.", "Branches are counted from the lowest at each wavevector.", "The phonons' mesh has 630 wavevectors, and a listed mode's share of the heat is that of all its equivalent wavevectors together. The modes nearest Γ also stand for the longer waves that the mesh misses, so their shares, and those of the lowest frequencies, depend on the mesh.", "Tunnelling between branches is in the conductivity, and is left out of the shares of the heat and of the medians.", "An element's sites are numbered in the order in which the structure lists them.", "The heat capacity and the diffusivity too are the vibrations' alone.", "Wavevectors q are in the reciprocal axes of the conventional cell.", "The remaining notes are on the crystal's structure and ground state.", "In our tests on oxides, the gap in r²SCAN with a U missed measured ones by 0.5 eV on average, and was about as often too wide as too narrow.", "r²SCAN+U can choose the wrong magnetic order, or give one to a crystal that really has none."], "caution": "The crystal's structure or ground state is in some doubt; see the notes after the results.", "structure": {"cell": {"a": 7.796, "b": 5.219, "c": 7.044, "beta": 92.73}, "sites": [["Gd", "2a", 0, 0, 0], ["V", "2b", 0, 0.9511, 0.5], ["P", "4c", 0.134, 0.4455, 0.2704], ["O", "4c", 0.0047, 0.2206, 0.2905], ["O", "4c", 0.0406, 0.7072, 0.2652], ["O", "4c", 0.2118, 0.3939, 0.0776], ["O", "4c", 0.2418, 0.9378, 0.5578]], "relaxed_in": "r²SCAN+U (U = 1 eV on V)", "starting_structure": "a calculated one from the Alexandria database"}, "values": {"conductivity_W_per_m_K": 3.3, "conductivity_by_axis_W_per_m_K": {"a": 2.6, "b": 3.9, "c": 3.3}, "isotopically_pure_conductivity_W_per_m_K": 3.3, "conductivity_in_100_nm_grains_W_per_m_K": 2.5, "conductivity_by_axis_within_one_100_nm_grain_W_per_m_K": {"a": 2.1, "b": 3.2, "c": 2.1}, "frequency_below_which_heat_is_carried_in_100_nm_grains_cm-1": {"50%": 82, "90%": 367}, "percent_of_heat_by_the_lowest_three_branches_in_100_nm_grains": 60, "lattice_thermal_diffusivity_mm2_per_s": 1.4, "isochoric_heat_capacity_MJ_per_m3_K": 2.28, "heat_carriers": {"median_free_path_nm": 19, "median_speed_km_per_s": 2.9, "median_lifetime_ps": 5.6, "percent_of_heat_capacity_that_carries_half_the_heat": 0.7}, "frequency_below_which_heat_is_carried_cm-1": {"50%": 62, "90%": 307}, "percent_of_heat_by_frequency_cm-1": {"0 to 50": 42, "50 to 100": 25, "100 to 150": 10, "150 to 200": 7, "200 to 250": 4, "250 to 300": 2, "300 to 350": 2, "350 to 400": 2, "400 to 450": 1, "450 to 500": 2, "over 500": 4}, "percent_of_heat_by_branch": {"1": 21, "2": 24, "3": 24, "4": 5, "5": 3, "6": 2, "7 to 36": 21}, "modes_that_carry_the_most_heat": [{"branch": 3, "at": "q = (0, 0, 1/7)", "equivalent_wavevectors": 2, "frequency_cm-1": 42, "speed_km_per_s": 6.1, "lifetime_ps": 46, "percent_of_heat": 8.3}, {"branch": 1, "at": "q = (0, 0, 1/7)", "equivalent_wavevectors": 2, "frequency_cm-1": 24, "speed_km_per_s": 3.7, "lifetime_ps": 40, "percent_of_heat": 2.8}, {"branch": 1, "at": "q = (1/5, 1/9, 0)", "equivalent_wavevectors": 4, "frequency_cm-1": 37, "speed_km_per_s": 3.1, "lifetime_ps": 25, "percent_of_heat": 2.5}, {"branch": 2, "at": "q = (0, 1/9, 0)", "equivalent_wavevectors": 2, "frequency_cm-1": 29, "speed_km_per_s": 4.0, "lifetime_ps": 28, "percent_of_heat": 2.5}, {"branch": 2, "at": "q = (0, 1/9, 1/7)", "equivalent_wavevectors": 4, "frequency_cm-1": 34, "speed_km_per_s": 3.2, "lifetime_ps": 25, "percent_of_heat": 2.4}, {"branch": 1, "at": "q = (1/5, 0, 0)", "equivalent_wavevectors": 2, "frequency_cm-1": 26, "speed_km_per_s": 2.8, "lifetime_ps": 40, "percent_of_heat": 2.1}, {"branch": 3, "at": "q = (0, 1/9, 0)", "equivalent_wavevectors": 2, "frequency_cm-1": 49, "speed_km_per_s": 6.4, "lifetime_ps": 9.4, "percent_of_heat": 2.0}, {"branch": 2, "at": "q = (0, 0, 1/7)", "equivalent_wavevectors": 2, "frequency_cm-1": 26, "speed_km_per_s": 3.6, "lifetime_ps": 32, "percent_of_heat": 2.0}], "heat_capacity_weighted_anharmonic_linewidth_percent_of_frequency": 2.2, "cubic_forces_at_classical_thermal_displacements_percent_of_harmonic": 13, "four_phonon_percent_of_heat_carrying_phonons_scattering": 7, "tunnelling_percent_of_conductivity": 9}, "ground_state": {"method": "r²SCAN+U", "program": "dft", "energy_above_hull_meV_per_atom": 32, "magnetic_order": "antiferromagnetic", "kind_of_order_is_decided_in_this_method": false}, "notes_on_the_results": {"notes": ["The forces are those of the antiferromagnetic state that was calculated, at 0 K. Its spins or orbitals then have less symmetry than the crystal, so the fit averages the force constants over their domains, and misses the harmonic forces by 0.5%. Heat that the spins carry is left out, and so is their scattering of phonons. That scattering would lower the lattice's part, above all where the spins are disordered. In our test at 300 K, MnF₂, MnO and MnTe, and NiO and Fe₂O₃ with a U, came out at 0.7 to 1.4 times their measured conductivities, but Cr₂O₃ at 3.4 times.", "The conductivity would be 7% higher without four-phonon scattering, and unchanged in the relaxation-time approximation.", "Our own correction for the longest sound waves, which phono3py's mesh samples poorly, gives 14% of the conductivity.", "The grains' walls are taken to scatter every phonon. The conductivity in grains includes 0.30 W/(m K) of tunnelling, which was calculated again with the walls' scattering added to the modes' widths. The values by axis within one grain include tunnelling.", "Tunnelling isn't calculated again for the mean values without four-phonon scattering and with one isotope of each element, but is held at 0.30 W/(m K).", "By the fitted force constants, the lowest optical mode at Γ is 103 cm⁻¹, moving the atoms mostly along a, with 59% of its kinetic energy on Gd, 19% on O and 14% on V; and the lowest mode of the waves that double the cell, at the zone-boundary point q = (1, 0, 0), is 56 cm⁻¹, moving the atoms mostly along b, with 64% of its kinetic energy on Gd and 20% on O (11% on O1). A mode can be low because its atoms are heavy, so these shares needn't show which atom is held most loosely.", "A separate calculation of its harmonic spectrum, by frozen waves, found no imaginary mode at its own wavevectors.", "The remaining notes are on the crystal's structure and ground state.", "The magnetic order is undecided, since the lowest states are too close to rank with confidence.", "The gap depends on the order: in r²SCAN+U and on the same k-points, another state, with a net moment of 5.0 μB per formula unit, has a gap that is 0.05 eV narrower."]}, "run_times": {"this_property": ["Drawing of randomly displaced supercells: 3 s on 4 vCPUs (AMD EPYC).", "r²SCAN+U single point, 74 runs (spin-polarised): from 43 s (72 atoms, 2×2×2 k-mesh) to 6.2 min (120 atoms, 12 k-points) on 16 vCPUs (Intel Xeon), summing to 2.6 h.", "PBEsol+U single point, 4 runs (24 atoms, spin-polarised): from 19 s (24 k-points, light settings) to 46 s (32 k-points) on 4 vCPUs (Intel Xeon), summing to 2.1 min.", "PBEsol+U single point (24 atoms, 144 k-points, spin-polarised): 78 s on 16 vCPUs (Intel Xeon).", "PBEsol+U search for the lowest filling of the orbitals, 2 runs (24 atoms, 12 k-points, spin-polarised, light settings): 27 s to 3.4 min each on 4 vCPUs (Intel Xeon).", "PBEsol+U relaxation (24 atoms, 32 k-points, spin-polarised, 7 steps): 39 s on 16 vCPUs (Intel Xeon).", "PBEsol+U single point with band energies, 3 runs (24 atoms, 144 k-points, spin-polarised): from 62 s (bands at 15 k-points) to 1.9 min (bands at 128 k-points) on 16 vCPUs (Intel Xeon), summing to 4.4 min.", "PBEsol+U DFPT permittivity and Born charges with their ground state (24 atoms, 60 k-points, further k-points of its own for the field's response, spin-polarised): 3.2 min on 16 vCPUs (Intel Xeon).", "phono3py and FourPhonon, phonon Boltzmann transport with three-phonon scattering and randomly sampled four-phonon processes, after a fit of force constants to given forces (12 atoms, 630 three-phonon q-points): 6.6 min on 16 vCPUs (Intel Xeon).", "Together these used 46 vCPU-hours."]}}